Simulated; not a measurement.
{"formula": "Sc0.5Ca0.5Ge", "space_group": "Cmcm", "property": "random alloy", "of": {"alloy": "Sc1-xCaxGe", "x": 0.5}, "method": {"name": "r²SCAN on a special quasirandom cell of 60 atoms, at 0 K and without the entropy of mixing", "program": "The DFT code, and icet 4.0 for the arrangement", "known_error": "We have no test on such alloys, and in our tests on eight alloys of two metals, the mixing energy missed the measured or fitted one by 17 meV per atom on average, and by 48 in Cu–Au."}, "notes": ["Neither end member was found to have moments, and the cell was calculated without spin.", "The formation energy is relative to fcc Ca, hcp Sc (ferromagnetic in r²SCAN, unlike the real metal; the moments lower that metal by about 40 meV per Sc atom) and diamond Ge."], "structure": {"cell": {"a": 4.273, "b": 10.446, "c": 3.867}, "sites": [[{"Sc": 0.5, "Ca": 0.5}, "4c", 0, 0.1368, 0.25], ["Ge", "4c", 0, 0.4166, 0.25]], "relaxed_in": "r²SCAN", "starting_structure": "one between the relaxed ScGe and CaGe, both begun in the structure of ScGe, which is a calculated one from the Materials Project"}, "values": {"mixing_energy_meV_per_atom": 74.7, "interaction_parameter_eV_per_shared_site": 0.598, "formation_energy_eV_per_atom": -0.751, "density_g_per_cm3": 4.43, "volume_Å3_per_atom": 21.58, "volume_above_vegards_law_percent": -0.7}, "ground_state": {"method": "r²SCAN", "program": "dft", "energy_above_hull_meV_per_atom": 75}, "notes_on_the_results": {"notes": ["The mixing energy takes the end members on the cell's own k-points, and would be 74.6 meV per atom with them on their usual meshes. In our tests on small cells of metals, the k-points left errors of up to 4 meV per atom in the mixing energy.", "The structure is the supercell's average, in ScGe's symmetry, and the atoms lie up to 0.22 Å from its sites. A learned potential took the relaxation's first steps, and DFT finished it."]}, "run_times": {"this_property": ["r²SCAN single point, 4 runs (4 atoms): from 4 s (400 k-points, light settings) to 10 s (400 k-points, spin-polarised, light settings) on 4 vCPUs, summing to 30 s.", "r²SCAN single point (4 atoms, 1,200 k-points): 14 s on 16 vCPUs (AMD EPYC).", "r²SCAN relaxation (4 atoms, 480 k-points, 5 steps): 6 s on 4 vCPUs (AMD EPYC 9R45).", "r²SCAN relaxation (4 atoms, 2,880 k-points, 5 steps): 9 s on 16 vCPUs (AMD EPYC).", "r²SCAN single point with band energies (4 atoms, 576 k-points, bands at 462 k-points): 25 s on 4 vCPUs (Intel Xeon Platinum 8488C).", "The learned potential PET-MAD, first guess at the structure, which DFT may not use (4 atoms): 10 s on 4 vCPUs (AMD EPYC).", "r²SCAN single point, 4 runs (4 atoms): from 8 s (336 k-points, light settings) to 12 s (336 k-points, spin-polarised, light settings) on 4 vCPUs (Intel Xeon), summing to 40 s.", "r²SCAN single point, 2 runs: 17 s (4 atoms, 1,200 k-points) and 6.0 min (60 atoms, 80 k-points) on 16 vCPUs (Intel Xeon).", "r²SCAN relaxation, 3 runs (4 atoms): from 7 s (160 k-points, 2 steps) to 16 s (420 k-points, 5 steps) on 4 vCPUs (Intel Xeon), summing to 35 s.", "r²SCAN relaxation, 2 runs: 28 s (4 atoms, 2,400 k-points, 4 steps) and 2.2 min (60 atoms, 36 k-points, 6 steps) on 16 vCPUs.", "r²SCAN single point with band energies (4 atoms, 448 k-points, bands at 347 k-points): 20 s on 4 vCPUs (Intel Xeon).", "The learned potential PET-MAD, relaxations of the shaken end members, with the choice of their supercell (60 atoms): 36 s on 4 vCPUs (Intel Xeon).", "icet and the learned potential PET-MAD, search for a special quasirandom structure, and its relaxation to start DFT from (60 atoms): 46 s on 4 vCPUs (Intel Xeon).", "Together these used 2.8 vCPU-hours.", "Its runs, timed or not, include those on its pure end members."]}}